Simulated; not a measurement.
{"step": "HCOOH* → HCOO* + H*", "covered_by": "CO*, 10 in the cell, or 9.4 a nm²", "face": "Rh(211)", "about": "Part of a network of reactions for the thermal atomic layer deposition of Rh on itself. The slab was cut from the crystal at rev-vdW-DF2's lattice (a = 3.811 Å), and is 8.4 Å thick, with its lowest 50% of atoms held. It has (111) terraces three atoms wide, between (100) steps. In rev-vdW-DF2's tests of this slab with Cl, CO and an adatom, a finer k-mesh than the energies' moved an energy of adsorption by up to 0.02 eV (1.3%), a wider cell (where the site was the same) by 0.006 eV (0.4%), and more held layers by 0.03 eV (1.7%), where the percentages are of those energies' mean size. The clean slab has no moment in rev-vdW-DF2, but r²SCAN+rVV10 has a magnetic state that is 2 meV an atom lower, which isn't used.", "method": "Plane-wave PAW DFT in our DFT code. rev-vdW-DF2 made the structures and vibrations, from starts that learned potentials proposed, and r²SCAN+rVV10, optB88-vdW and RPBE are single points on those structures. optB88-vdW is close kin to rev-vdW-DF2, so their agreement shows little. RPBE has no dispersion, so it binds large fragments too weakly, to the slab and to each other. A star marks what is adsorbed. Energies are electronic, with no zero-point energy unless they say so. PET-MAD ran with D3 dispersion. The slab is Rh72, with its lowest 36 atoms held, in a cell of 1.07 nm² by 25 Å, with a dipole correction. Its k-mesh is 2×2 shifted for structures and 3×3 for energies, which are extrapolated from a Gaussian smearing of 0.2 eV. Each energy had a search for lower electronic states. rev-vdW-DF2's also tested for a magnet, and the other methods have spin only where it found one. In a bond or a structure the slab's atoms are marked (s) and the layer's (l), and z is from the slab's highest atom under the layer alone. Atoms count as bonded within 1.22 times the sum of their covalent radii plus 0.1 Å, and hollows of different stacking aren't told apart. Wavenumbers are with the slab held still, so by the reduced mass the stretch of a bond to one of its atoms is too low, by up to about half where that atom is much the lighter. The layer is held still too, so the stretch of a heavy atom's bond to one of its light atoms can be several times too low. The layer's copies are spectators, and whatever the equation names is added to them. Every structure has that same count, which stay whole on the slab but are arranged anew, and its energy is taken against the layer alone, as its own search arranged it, which needn't be the lowest way. What is added can squeeze the spectators into the rest of a small cell, which can cost more than on a wide face at this coverage. Only a metal atom that is added, bare or in a complex, may bond to spectators, and not if one of its ligands is their like. Any other bond to one counts as another species, and so as another step. Whether such a layer would form, or last at a process's temperature, isn't tested here. Each reactant and product is at its lowest found, in a cell of its own with the whole layer.", "the_layer_alone_in_rev-vdW-DF2": {"copies_by_their_bonds": {"C to 2 Rh": 7, "C to 1 Rh": 2, "C to 3 Rh": 1}}, "search": "The learned potential PET-MAD began 18 scans and 40 guesses with the bonds half made, tried tops in 64 further arrangements of the spectators, and refined the lowest. DFT tried 3 of its lowest paths, and a lower one may exist. Moves between sites, of the spectators too, are taken to be faster than the step.", "known_errors": ["Against 15 barriers of small molecules on Ru, Rh, Ir and NiAl, derived from measurements (three are those of functionals that match molecular beams, one of them RPBE), the mean absolute error was 0.41 eV (46% of the mean size) in rev-vdW-DF2, 0.50 (55%) in r²SCAN+rVV10, 0.35 (39%) in optB88-vdW and 0.16 (18%) in RPBE. On average rev-vdW-DF2 put the 7 from the gas 0.56 eV (77%) too low, the 5 splittings on the surface 0.29 eV (31%) too low and the 3 recombinations 0.28 eV (22%) too high. In rev-vdW-DF2, 29 differences between them of over 0.2 eV (0.87 on average) were 58% off, and 86% had the right sign. So rev-vdW-DF2 missed our pass mark (0.2 eV and 25%, with differences under 50% off and 85% right in sign). RPBE met it. Trends between faces are barely tested. No measured case had a halogen, a precursor or a large ligand, or was on Mo or a silicide.", "That check is of clean faces. Among spectators only two values were checked, water's binding among O on Ru and CO's barrier to burning among O on Rh (with 0.44 of a layer, against the measured 0.5), and the mean absolute error was 0.18 eV (20% of the mean size) in rev-vdW-DF2, 0.33 (37%) in r²SCAN+rVV10, 0.18 (21%) in optB88-vdW and 0.27 (30%) in RPBE. These are too few for a pass.", "A lower arrangement may exist. A fragment that is no step's reactant has seldom had such a start.", "Of 161 random states and tops on covered faces, a search twice as long from another seed found one lower by over 0.1 eV for 29 (18%), by 1.12 eV at most, and only a higher one for 25. It found one for 1 of the 2 that had none.", "In 14 random cases with no spin in the narrower cells, VASP's r²SCAN+rVV10 gave the saddles' heights over their two ends within 0.008 eV of this program's on average (1.0% of their mean size), and 0.04 eV at worst."], "outcome": "The top is a saddle that was converged on DFT's forces, with a negative curvature along its mode. DFT relaxations from its two sides gave the structures before and after it. Those could stop at 0.05 eV/Å, so either may be a shelf and no true minimum.", "top_above_the_reactants_eV": {"covered": {"rev-vdW-DF2": 1.13, "r²SCAN+rVV10": 1.13, "optB88-vdW": 1.15, "RPBE": 1.38, "range": "0.25 eV, 21% of their mean size (0.02 eV without RPBE)"}, "clean": {"rev-vdW-DF2": 0.37, "r²SCAN+rVV10": 0.32, "optB88-vdW": 0.38, "RPBE": 0.57}}, "top_above_the_free_molecule_eV": {"covered": {"rev-vdW-DF2": 0.38, "r²SCAN+rVV10": 0.11, "optB88-vdW": 0.36, "RPBE": 1.73, "range": "1.62 eV, 251% of their mean size (0.27 eV without RPBE)", "signs": "agree"}, "clean": {"rev-vdW-DF2": -0.63, "r²SCAN+rVV10": -0.87, "optB88-vdW": -0.65, "RPBE": 0.19}}, "top_above_the_products_eV": {"covered": {"rev-vdW-DF2": 0.9, "r²SCAN+rVV10": 1.08, "optB88-vdW": 0.81, "RPBE": 0.55, "range": "0.53 eV, 63% of their mean size (0.27 eV without RPBE)"}, "clean": {"rev-vdW-DF2": 1.2, "r²SCAN+rVV10": 1.29, "optB88-vdW": 1.21, "RPBE": 1.32}}, "reaction_energy_eV": {"covered": {"rev-vdW-DF2": 0.24, "r²SCAN+rVV10": 0.06, "optB88-vdW": 0.33, "RPBE": 0.83, "range": "0.77 eV, 211% of their mean size (0.27 eV without RPBE)", "signs": "agree"}, "clean": {"rev-vdW-DF2": -0.83, "r²SCAN+rVV10": -0.97, "optB88-vdW": -0.83, "RPBE": -0.75}}, "rise_of_the_top_from_the_clean_face_eV": {"rev-vdW-DF2": 1.01, "r²SCAN+rVV10": 0.99, "optB88-vdW": 1.01, "RPBE": 1.55, "range": "0.56 eV, 49% of their mean size (0.02 eV without RPBE)", "signs": "agree"}, "rates": {"about": "By transition-state theory, at kT/h over the highest in free energy of the top and the two sides, with no tunnelling, diffusion or count of equivalent paths. Where two fragments meet, a constant is per site, and is to be multiplied by both coverages. The adsorbate's atoms vibrate harmonically on a rigid slab, with imaginary modes and those under 50 cm⁻¹ raised to that, which understates the entropy of what is loosely bound. They leave out the layer's own vibrations and the entropy of its arrangements.", "°C": [200, 300, 400], "forward": {"rev-vdW-DF2_zero_point_change_to_the_top_eV": -0.16, "rev-vdW-DF2_prefactor_over_the_top_at_300_°C_per_s": "6.5e+11", "log10_rate_constant_per_s": {"rev-vdW-DF2": [1.4, 3.2, 4.5], "r²SCAN+rVV10": [1.4, 3.2, 4.5], "optB88-vdW": [1.3, 3.1, 4.4], "RPBE": [-1.2, 1.1, 2.7], "range": [2.6, 2.1, 1.8], "range_without_RPBE": [0.1, 0.1, 0.1]}}, "backward": {"rev-vdW-DF2_zero_point_change_to_the_top_eV": -0.02, "rev-vdW-DF2_prefactor_over_the_top_at_300_°C_per_s": "7.9e+12", "log10_rate_constant_per_s": {"rev-vdW-DF2": [3.5, 5.2, 6.3], "r²SCAN+rVV10": [1.6, 3.6, 5.0], "optB88-vdW": [4.4, 5.9, 7.0], "RPBE": [7.2, 8.2, 8.9], "range": [5.6, 4.6, 3.9], "range_without_RPBE": [2.8, 2.3, 2.0]}}, "from_the_gas": {"about": "Of an ideal gas that is trapped at every collision, and then either leaves or takes this step, on 15 sites a nm². It assumes a free way to where the path begins, which may be a ready hole in the layer, so the real chance may be orders of magnitude lower.", "collisions_per_site_and_s_at_10_Pa": [12000.0, 11000.0, 10000.0], "log10_chance_per_collision_if_the_way_in_is_free": {"rev-vdW-DF2": [-7.9, -7.3, -6.9], "r²SCAN+rVV10": [-5.1, -5.0, -4.9], "optB88-vdW": [-7.8, -7.2, -6.7], "RPBE": [-22.4, -19.2, -17.0], "range": [17.3, 14.2, 12.1], "range_without_RPBE": [2.8, 2.3, 2.0]}}}, "in_rev-vdW-DF2": {"apart": {"HCOOH*": "O to 1 Rh", "H*": "H to 3 Rh", "HCOO*": "O to 1 Rh (×2)"}, "along_the_path": {"before": {"eV_against_the_top_on_the_structures_mesh": -1.05, "parting_O4–H5_Å": 1.0, "bonded": "O to 1 Rh"}, "top": {"eV_against_the_top_on_the_structures_mesh": 0.0, "parting_O4–H5_Å": 2.59, "bonded": "O to 1 Rh; H to 3 Rh"}, "after": {"eV_against_the_top_on_the_structures_mesh": -0.16, "parting_O4–H5_Å": 3.15, "bonded": "O to 1 Rh (×2); H to 3 Rh"}}, "at_the_top": {"bonds_to_the_slab_Å": {"O1–Rh(s)": [2.06], "H5–Rh(s)": [1.8, 1.82, 1.83]}, "own_bonds_Å": {"O1–C2": 1.31, "C2–H3": 1.11, "C2–O4": 1.22}, "bader_charge_e": -0.57, "bader_charges_e": {"O1": -1.04, "C2": 1.56, "H3": 0.11, "O4": -1.11, "H5": -0.1}, "work_function_eV": {"the_layer_alone": 6.87, "with_it": 6.96}, "wavenumbers_cm-1": "53i 114 126 161 281 343 716 801 878 966 1142 1170 1298 1604 2890", "to_the_nearest_spectators_Å": ["O4–C(l) 2.60", "H5–C(l) 2.63", "O1–C(l) 2.89"], "structure_Å": "O1 0.00 0.00 1.02; C2 0.43 0.35 2.21; H3 -0.10 -0.23 2.99; O4 1.27 1.18 2.49; H5 2.21 0.22 0.28; Rh(s) 0.78 0.71 -0.76; Rh(s) 2.97 -0.93 -0.87; Rh(s) 3.30 1.65 -0.01; C(l) 2.68 3.06 1.36; C(l) 4.45 0.87 1.49; C(l) -1.62 -2.36 1.44"}}, "notes": ["In RPBE the reactant lies above the free molecule at this structure, so barriers and rates from that state mean little there."], "run_times": ["a search for a fragment's layers with the learned potential PET-MAD (116 atoms): 4,606 s on 16 vCPUs (AMD EPYC).", "anneals by molecular dynamics, and relaxations with a learned potential, and not DFT (92 atoms): 106 s on one shared H100.", "relaxations with a learned potential, and not DFT (92 atoms): 2 s on one shared H100.", "rev-vdW-DF2 relaxation of a slab in our DFT code, 4 runs (92 atoms): 141 to 341 s each on 16 vCPUs (AMD EPYC).", "rev-vdW-DF2 single point on a slab in our DFT code, with a search for lower electronic states, 3 runs (92 to 97 atoms): 31 to 668 s each on 16 vCPUs (AMD EPYC).", "a search for a fragment's poses with the learned potential PET-MAD (77 atoms): 394 s on 16 vCPUs (AMD EPYC).", "a search for a step's saddles with the learned potential PET-MAD, 2 runs (77 to 97 atoms): 647 to 1,977 s each on 16 vCPUs (AMD EPYC, Intel Xeon).", "a search for a fragment's poses among spectators with the learned potential PET-MAD (97 atoms): 627 s on 16 vCPUs (AMD EPYC).", "rev-vdW-DF2 search for a saddle and its ends in our DFT code, with the learned potential PET-MAD choosing the steps (97 atoms): 1,002 s on 16 vCPUs (AMD EPYC).", "r²SCAN+rVV10 single point on a slab in our DFT code, with a search for lower electronic states, 2 runs (92 to 97 atoms): 217 to 220 s each on 16 vCPUs (AMD EPYC).", "optB88-vdW single point on a slab in our DFT code, with a search for lower electronic states, 2 runs (92 to 97 atoms): 137 to 212 s each on 16 vCPUs (Intel Xeon).", "RPBE single point on a slab in our DFT code, with a search for lower electronic states, 2 runs (92 to 97 atoms): 45 to 92 s each on 16 vCPUs (AMD EPYC).", "rev-vdW-DF2 force constants of an adsorbate by finite differences in our DFT code (97 atoms): 510 s on 16 vCPUs (AMD EPYC)."]}